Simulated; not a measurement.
{"material": "amorphous Fe₈₃P₁₂Mo₅", "nominal_atomic_percent": {"Fe": 83.0, "Mo": 5.0, "P": 12.0}, "how_its_cells_were_made": "The learned potential PET-OMat-S 1.0 cooled 4 melts of about 100 atoms (starting temperature 1500 to 1600 K) at 17 to 18 K/ps, with its pressure corrected to DFT's, to 45% of their starting temperature, and then to 300 K in a few ps. VASP, in r²SCAN at one k-point, with collinear spin from a ferromagnetic start, then relaxed each glass's atoms and volume at 0 K. So fast a quench leaves more disorder than a real glass has, and the composition may really crystallise or unmix.", "cell": "Number 4 of 4. One cell's values scatter about the glass's.", "atoms_in_the_cell": {"Fe": 83, "Mo": 5, "P": 12}, "structure": {"method": "A learned potential's quench, relaxed in r²SCAN by VASP.", "cubic_cell_side_angstrom": 10.668, "positions_angstrom": {"Fe": [[5.54, 4.64, 0.79], [9.05, 6.57, 5.82], [9.25, 1.16, 2.37], [8.06, 5.23, 2.08], [4.03, 0.96, 8.08], [6.25, 0.57, 9.09], [2.97, 9.34, 1.16], [8.96, 3.48, 3.55], [0.08, 2.58, 4.79], [7.58, 7.52, 3.81], [1.55, 2.49, 0.24], [5.93, 8.69, 1.86], [5.05, 1.15, 5.8], [6.12, 2.72, 7.93], [10.06, 6.61, 3.08], [7.22, 5.12, 4.57], [1.9, 2.12, 8.38], [7.93, 7.71, 7.97], [2.85, 8.17, 4.97], [2.31, 1.51, 5.85], [10.38, 1.93, 7.12], [3.89, 2.66, 10.04], [6.6, 7.25, 5.98], [10.28, 8.14, 7.64], [1.36, 3.72, 6.62], [8.35, 1.7, 9.95], [8.22, 7.79, 1.51], [0.51, 7.49, 5.23], [9.57, 4.27, 6.37], [9.87, 3.05, 0.89], [5.5, 9.25, 4.74], [7.56, 9.99, 3.24], [7.05, 0.56, 1.09], [3.16, 1.2, 1.59], [1.51, 6.42, 1.42], [5.2, 2.39, 1.71], [3.5, 10.01, 6.31], [4.34, 7.73, 6.59], [9.14, 9.97, 0.73], [4.99, 6.86, 4.19], [8.56, 9.02, 5.75], [9.18, 0.75, 4.91], [4.84, 0.04, 0.22], [7.54, 2.96, 1.55], [0.88, 6.56, 9.55], [7.85, 2.74, 5.72], [2.41, 3.79, 4.45], [1.98, 8.1, 7.31], [3.81, 3.29, 7.04], [3.07, 3.89, 1.93], [1.44, 8.57, 3.07], [7.9, 4.16, 10.05], [10.55, 3.74, 9.0], [1.48, 2.18, 2.88], [7.99, 0.91, 7.33], [2.82, 10.63, 3.83], [2.68, 5.81, 6.13], [5.0, 5.35, 6.4], [2.29, 4.4, 8.7], [4.05, 2.21, 3.87], [0.85, 0.07, 1.44], [0.39, 4.37, 2.55], [3.26, 5.26, 10.65], [6.83, 1.85, 3.61], [5.16, 4.75, 9.03], [9.29, 5.8, 8.58], [0.87, 9.8, 5.6], [6.68, 8.92, 10.07], [5.05, 4.49, 3.32], [9.78, 9.15, 3.33], [9.27, 7.89, 9.96], [8.55, 9.92, 8.92], [9.71, 5.77, 0.48], [7.27, 6.4, 10.14], [2.52, 0.38, 10.05], [1.64, 10.49, 7.81], [0.81, 9.15, 9.76], [0.05, 8.2, 1.16], [5.02, 7.13, 10.53], [5.07, 0.14, 2.79], [3.41, 6.45, 8.43], [0.58, 5.92, 7.26], [3.9, 6.7, 1.87]], "Mo": [[10.63, 0.91, 9.71], [3.97, 9.12, 8.88], [2.25, 6.1, 3.65], [6.16, 9.53, 7.35], [7.27, 5.15, 7.4]], "P": [[10.01, 10.39, 7.25], [7.04, 0.19, 5.37], [5.64, 3.39, 5.38], [8.51, 3.11, 8.03], [6.19, 2.57, 10.34], [2.75, 7.57, 10.44], [0.34, 5.08, 4.84], [3.93, 8.71, 3.11], [6.16, 6.39, 2.18], [1.01, 4.6, 0.22], [0.48, 0.4, 3.76], [5.74, 7.12, 8.33]]}}, "density": {"method": "The volume that VASP's r²SCAN gave after the learned potential's quench.", "known_error": "Against 31 measured amorphous metals it was 3% high on average, and its root-mean-square error in a change was 9%.", "g_per_cm3": 7.5}}